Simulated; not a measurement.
{"formula": "YAu", "space_group": "Pm-3m", "property": "relaxed structure and ground state", "method": {"name": "vdW-DF3-opt2", "program": "VASP 6.6.1", "in_general": "The crystal is relaxed with density functional theory in VASP, a plane-wave PAW code, using vdW-DF3-opt2, a nonlocal van der Waals functional, with spin. DFT starts from a learned potential's guess (PET-MAD or PET-OMat) where that lies near the starting structure, and from the starting structure too where the guess goes far. A few collinear magnetic orders are tried wherever a moment survives, and the relaxation keeps the starting symmetry unless such an order lowers it. All this is at 0 K, for perfectly ordered crystals, without zero-point energy, spin–orbit coupling or a Hubbard U. VASP gives the energies, forces and stresses, and our own optimiser moves the atoms and the cell, with the stress corrected for the finite cutoff."}, "structure": {"cell": {"a": 3.571}, "sites": [["Y", "1a", 0, 0, 0], ["Au", "1b", 0.5, 0.5, 0.5]], "relaxed_in": "vdW-DF3-opt2", "starting_structure": "a measured one from the Crystallography Open Database", "before_relaxation": {"space_group": "Pm-3m", "cell": {"a": 3.559}, "sites": [["Y", "1a", 0, 0, 0], ["Au", "1b", 0.5, 0.5, 0.5]]}}, "values": {"volume_Å3_per_atom": 22.77, "density_g_per_cm3": 10.42, "formation_energy_eV_per_atom": -0.915, "band_gap_eV": 0.0, "magnetic_order": "none"}, "measured": ["Measured at an unlisted temperature: a = 3.559 Å (Chao et al., Journal of Applied Physics, 1963; COD 1510318). The relaxed volume is 1.0% larger."], "notes_on_the_results": {"notes": ["Relaxed YAu: space group Pm-3m, 2 atoms in the primitive cell, 22.77 Å³ per atom, 10.42 g/cm³", "Neighbours: Y has 8 Au at 3.09 Å and 6 Y at 3.57 Å. Au has 8 Y at 3.09 Å and 6 Au at 3.57 Å.", "Formation energy: −0.915 eV per atom, from hcp Y (space group P6_3/mmc) and fcc Au (space group Fm-3m).", "Magnetism: no moments. No lower state came from starting with parallel or opposed spins.", "Band gap (vdW-DF3-opt2): none, so it is a metal. The density of states at the Fermi level, averaged over about 0.1 eV, is 0.57 per eV per atom."]}, "run_times": {"this_calculation": ["VASP, vdW-DF3-opt2 single point, 6 runs (light settings): from 14 s (2 atoms, 864 k-points) to 53 s (4 atoms, 432 k-points, spin-polarised) on 16 vCPUs, summing to 3.1 min.", "The learned potential PET-OMat, finite-difference Hessian to precondition DFT's relaxation, 2 runs (2 atoms): 7 to 9 s each on 4 vCPUs (Intel Xeon).", "VASP, vdW-DF3-opt2 relaxation, 2 runs (2 atoms, 3 steps): 52 s (11×11×11 k-mesh) and 73 s (2,916 k-points) on 16 vCPUs.", "VASP, vdW-DF3-opt2 single point with band energies (2 atoms, 11×11×11 k-mesh, bands at 118 k-points): 28 s on 16 vCPUs (AMD EPYC).", "Together these used 91 vCPU-minutes."]}}